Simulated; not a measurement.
{"formula": "Bi5Zr2O12", "space_group": "C2/m", "property": "Bader charges", "method": {"name": "r²SCAN, with Bader's analysis of the density", "program": "our DFT code", "known_error": "In our tests on over 100 crystals, our DFT code's and VASP's mean charges of an element differed by 0.01 e in the median, and by about 0.3 e at most, in perchlorates, where our DFT code's match a calculation with all the electrons."}, "notes": ["Sites are numbered by element in the order of the structure's list, and are given only where an element's atoms differ by 0.05 e or more.", "A Bader charge is not an oxidation state: in a salt it's usually smaller, and in an alloy it also counts how the atoms share the space.", "Our own script averages the atoms' charges, and gives any maximum of the density on a bond between two like atoms of a non-metal or metalloid to those atoms.", "Electrons between the atoms, as in an electride, count as an atom's unless the density has a maximum there.", "The values leave out spin–orbit coupling.", "The remaining notes are on the crystal's structure and ground state.", "Without a U, r²SCAN can turn an insulating oxide or halide with moments into a metal.", "r²SCAN can give a metal moments that are too large, or that the real one lacks, and can choose the wrong order."], "caution": "The crystal's structure or ground state is in some doubt; see the notes after the results.", "structure": {"cell": {"a": 13.163, "b": 6.41, "c": 7.316, "beta": 108.74}, "sites": [["Bi", "2a", 0, 0, 0], ["Bi", "4i", 0.2807, 0, 0.1565], ["Bi", "4i", 0.3195, 0, 0.6759], ["Zr", "4h", 0, 0.2456, 0.5], ["O", "4i", 0.0065, 0, 0.6884], ["O", "4i", 0.493, 0, 0.6867], ["O", "8j", 0.1396, 0.222, 0.0993], ["O", "8j", 0.1668, 0.2845, 0.5926]], "relaxed_in": "r²SCAN", "starting_structure": "a calculated one from the Alexandria database"}, "values": {"mean_charges_e": {"Bi": 1.99, "Zr": 2.63, "O": -1.27}, "charges_of_unlike_sites_e": {"Bi1": 2.21, "Bi2": 1.89, "Bi3": 1.99, "O1": -1.31, "O2": -1.32, "O3": -1.2, "O4": -1.29}, "mean_basin_volumes_Å3": {"Bi": 18.6, "Zr": 10.2, "O": 14.9}}, "ground_state": {"method": "r²SCAN", "program": "our DFT code", "energy_above_hull_meV_per_atom": 95, "magnetic_order": "ferromagnetic", "kind_of_order_is_decided_in_this_method": false}, "notes_on_the_results": {"notes": ["The remaining notes are on the crystal's structure and ground state.", "The magnetic order is undecided, since the lowest states are too close to rank with confidence."]}, "run_times": {"this_property": ["Our DFT code, r²SCAN single point with Bader charges (19 atoms, 300 k-points, spin-polarised): 42 s on 16 vCPUs (AMD EPYC)."]}}